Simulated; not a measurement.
{"step": "CH3OH* → CH3O* + H*", "face": "Al₃Sc(111)", "about": "Part of a network of reactions for the thermal atomic layer deposition of Al3Sc on itself. The slab was cut from the crystal at rev-vdW-DF2's lattice (a = 4.094 Å), and is 7.3 Å thick, with its lowest 50% of atoms held and Al and Sc outermost. In rev-vdW-DF2 it had the lowest surface energy of 9 endings of 5 low-index faces that aren't polar, each in its smallest cell, at chemical potentials midway between those of the film's equilibria with its two neighbouring solids. In rev-vdW-DF2's tests of this slab with Cl, CO and an adatom, a finer k-mesh than the energies' moved an energy of adsorption by up to 0.03 eV (2.3%), a wider cell (where the site was the same) by 0.04 eV (2.8%), and more held layers by 0.11 eV (7.6%), where the percentages are of those energies' mean size.", "method": "Plane-wave PAW DFT in our DFT code. rev-vdW-DF2 made the structures and vibrations, from starts that learned potentials proposed, and r²SCAN+rVV10, optB88-vdW and RPBE are single points on those structures. optB88-vdW is close kin to rev-vdW-DF2, so their agreement shows little, and RPBE has no dispersion, so it binds large fragments too weakly. A star marks what is adsorbed. Each fragment is alone in its cell on a clean face, where a film that grows is crowded and rough. Energies are electronic, with no zero-point energy unless they say so. The slab is Al48Sc16, with its lowest 32 atoms held, in a cell of 1.16 nm² by 25 Å, with a dipole correction. Its k-mesh is 2×2 shifted for structures and 3×3 shifted for energies, which are extrapolated from a Gaussian smearing of 0.2 eV. Each energy had a search for lower electronic states. rev-vdW-DF2's also tested for a magnet, and the other methods have spin only where it found one. Wavenumbers are with the slab held still, so by the reduced mass the stretch of a bond to one of its atoms is too low, by up to about half where that atom is much the lighter. Reactants and products are each at their lowest found, and apart, from runs that aren't among those timed here. Free molecules and solids were relaxed in rev-vdW-DF2 too, in cells and meshes of their own, and each method has one cutoff for them and the slab. Atoms count as bonded within 1.22 times the sum of their covalent radii plus 0.1 Å, and hollows of different stacking aren't told apart.", "search": "The learned potential PET-MAD began 18 scans and 40 guesses with the bonds half made, and refined the lowest, which it also tried at 24 other places. Another learned potential climbed from 32 copies of the lowest tops. DFT tried 4 of the lowest paths, and a lower one may exist. Moves between sites and conformers are taken to be faster than the step. One calculator jumped between all these structures, which is the likely cause of any warning on its trajectory's energy.", "known_errors": ["Against 15 barriers of small molecules on Ru, Rh, Ir and NiAl, derived from measurements (three are those of functionals that match molecular beams, one of them RPBE), the mean absolute error was 0.41 eV (46% of the mean size) in rev-vdW-DF2, 0.50 (55%) in r²SCAN+rVV10, 0.35 (39%) in optB88-vdW and 0.16 (18%) in RPBE. On average rev-vdW-DF2 put the 7 from the gas 0.56 eV (77%) too low, the 5 splittings on the surface 0.29 eV (31%) too low and the 3 recombinations 0.28 eV (22%) too high. In rev-vdW-DF2, 29 differences between them of over 0.2 eV (0.87 on average) were 58% off, and 86% had the right sign. So rev-vdW-DF2 missed our pass mark (0.2 eV and 25%, with differences under 50% off and 85% right in sign). RPBE met it. Trends between faces are barely tested. No measured case had a halogen, a precursor or a large ligand, or was on Mo or a silicide.", "A random 162 steps were searched again on PET-MAD alone, about three times as hard and from another seed. In rev-vdW-DF2 its top was over 0.1 eV lower (about 14% of a typical barrier) in 24, and that much higher in 11. Only 10 of the lower ones were converged saddles that lead to the products, and those were at most 0.5 eV lower.", "As a test of the program alone, VASP made r²SCAN+rVV10 single points on the same structures for 1099 steps of smaller fragments without spin. Its barriers differed from our DFT code's by a mean 0.004 eV (0.6% of their mean size), and by at most 0.03."], "outcome": "The top is a saddle that was converged on DFT's forces, with a negative curvature along its mode. DFT relaxations from its two sides gave the structures before and after it. Those could stop at 0.05 eV/Å, so either may be a shelf and no true minimum.", "top_above_the_reactants_eV": {"rev-vdW-DF2": 0.59, "r²SCAN+rVV10": 0.69, "optB88-vdW": 0.59, "RPBE": 0.67, "range": "0.10 eV, 16% of their mean size (0.10 eV without RPBE)"}, "top_above_the_free_molecule_eV": {"rev-vdW-DF2": -0.31, "r²SCAN+rVV10": -0.29, "optB88-vdW": -0.34, "RPBE": 0.26, "range": "0.60 eV, 200% of their mean size (0.05 eV without RPBE)", "signs": "differ, but only by RPBE's"}, "reaction_energy_eV": {"rev-vdW-DF2": -1.29, "r²SCAN+rVV10": -1.37, "optB88-vdW": -1.36, "RPBE": -0.96, "range": "0.41 eV, 33% of their mean size (0.08 eV without RPBE)", "signs": "agree"}, "rates": {"about": "By transition-state theory, at kT/h over the highest in free energy of the top and the two sides, with no tunnelling, diffusion or count of equivalent paths. Where two fragments meet, a constant is per site, and is to be multiplied by both coverages. The adsorbate's atoms vibrate harmonically on a rigid slab, with imaginary modes and those under 50 cm⁻¹ raised to that, which understates the entropy of what is loosely bound.", "°C": [200, 300, 400], "forward": {"rev-vdW-DF2_zero_point_change_to_the_top_eV": -0.2, "rev-vdW-DF2_prefactor_over_the_top_at_300_°C_per_s": "6.4e+12", "log10_rate_constant_per_s": {"rev-vdW-DF2": [8.6, 9.4, 9.9], "r²SCAN+rVV10": [7.6, 8.5, 9.2], "optB88-vdW": [8.6, 9.3, 9.9], "RPBE": [7.7, 8.6, 9.3], "range": [1.0, 0.9, 0.7], "range_without_RPBE": [1.0, 0.9, 0.7]}}, "backward": {"rev-vdW-DF2_zero_point_change_to_the_top_eV": -0.06, "rev-vdW-DF2_prefactor_over_the_top_at_300_°C_per_s": "1.3e+14", "log10_rate_constant_per_s": {"rev-vdW-DF2": [-5.3, -1.9, 0.6], "r²SCAN+rVV10": [-7.2, -3.4, -0.8], "optB88-vdW": [-6.1, -2.5, 0.0], "RPBE": [-2.7, 0.3, 2.5], "range": [4.5, 3.7, 3.3], "range_without_RPBE": [1.9, 1.5, 1.4]}}, "from_the_gas": {"about": "Of an ideal gas that is trapped at every collision, and then either leaves or takes this step, on 15 sites a nm².", "collisions_per_site_and_s_at_10_Pa": [14000.0, 13000.0, 12000.0], "log10_chance_per_collision": {"rev-vdW-DF2": [0.0, 0.0, -0.1], "r²SCAN+rVV10": [0.0, 0.0, -0.1], "optB88-vdW": [0.0, 0.0, -0.1], "RPBE": [-4.3, -3.9, -3.6], "range": [4.3, 3.9, 3.5], "range_without_RPBE": [0.0, 0.0, 0.0]}}}, "in_rev-vdW-DF2": {"apart": {"CH3OH*": "O to 1 Sc", "CH3O*": "O to 2 Al and 1 Sc", "H*": "H to 2 Al and 1 Sc"}, "along_the_path": {"before": {"eV_against_the_top_on_the_structures_mesh": -0.6, "parting_O5–H6_Å": 0.98, "bonded": "O to 1 Sc"}, "top": {"eV_against_the_top_on_the_structures_mesh": 0.0, "parting_O5–H6_Å": 1.33, "bonded": "O to 1 Sc; H to 1 Al and 1 Sc"}, "after": {"eV_against_the_top_on_the_structures_mesh": -1.83, "parting_O5–H6_Å": 3.09, "bonded": "O to 2 Al and 1 Sc; H to 2 Al and 1 Sc"}}, "at_the_top": {"bonds_to_the_slab_Å": {"O5–Sc(s)": [2.02], "H6–Al(s)": [1.97], "H6–Sc(s)": [2.02]}, "own_bonds_Å": {"C1–H2": 1.1, "C1–H3": 1.1, "C1–H4": 1.1, "C1–O5": 1.41}, "bader_charge_e": -0.73, "bader_charges_e": {"C1": 0.51, "H2": 0.03, "H3": 0.01, "H4": 0.02, "O5": -1.09, "H6": -0.2}, "work_function_eV": {"clean": 4.43, "with_it": 4.11}, "d_band_centre_of_the_bonded_atoms_when_clean_eV": 1.95, "largest_move_of_a_slab_atom_Å": 0.27, "wavenumbers_cm-1": "1252i 38 58 81 112 263 346 478 1056 1119 1140 1334 1416 1433 1439 2896 2965 2993", "structure_Å": "C1 0.00 0.00 3.28; H2 0.81 -0.63 3.68; H3 0.39 1.02 3.13; H4 -0.83 0.03 4.01; O5 -0.44 -0.54 2.05; H6 -1.14 0.38 1.39; Sc(s) -0.33 -0.93 0.08; Al(s) -1.80 1.60 -0.01"}}, "notes": ["No barrier was sought between the gas and its adsorbed state."], "run_times": ["a search for a fragment's poses with the learned potential PET-MAD (70 atoms): 128 s on 16 vCPUs (AMD EPYC).", "a search for a step's saddles with the learned potential PET-MAD (70 atoms): 714 s on 16 vCPUs (AMD EPYC).", "rev-vdW-DF2 search for a saddle and its ends in our DFT code, with the learned potential PET-MAD choosing the steps, 2 runs (70 atoms): 527 to 836 s each on 16 vCPUs (AMD EPYC, Intel Xeon).", "rev-vdW-DF2 relaxation of a slab in our DFT code (64 atoms): 17 s on 16 vCPUs (AMD EPYC).", "rev-vdW-DF2 single point on a slab in our DFT code, with a search for lower electronic states, 3 runs (64 to 70 atoms): 14 to 506 s each on 16 vCPUs (AMD EPYC, Intel Xeon).", "r²SCAN+rVV10 single point on a slab in our DFT code, with a search for lower electronic states, 2 runs (64 to 70 atoms): 59 to 80 s each on 16 vCPUs (AMD EPYC).", "optB88-vdW single point on a slab in our DFT code, with a search for lower electronic states, 2 runs (64 to 70 atoms): 23 to 52 s each on 16 vCPUs (AMD EPYC, Intel Xeon).", "RPBE single point on a slab in our DFT code, with a search for lower electronic states, 2 runs (64 to 70 atoms): 12 to 22 s each on 16 vCPUs (AMD EPYC).", "searches for saddles and their ends with a learned potential, and not DFT (70 atoms): 38 s on one shared H100.", "rev-vdW-DF2 force constants of an adsorbate by finite differences in our DFT code (70 atoms): 619 s on 16 vCPUs (Intel Xeon)."]}